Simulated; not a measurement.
{"formula": "NaAcRuH6", "space_group": "P3m1", "property": "electric field gradients and quadrupole couplings", "method": {"name": "r²SCAN", "program": "dft", "known_error": "In our tests on 74 crystals, 83 quadrupole couplings of various elements lay typically 10% from the measured ones, and within 25% four times in five, though small ones can be far off."}, "notes": ["The gradients are for atoms at rest. Vzz is the tensor's principal value of largest size. A coupling is the size of eQVzz/h, for the isotope's tabulated quadrupole moment Q (Stone, IAEA, INDC(NDS)-0833, 2021). A site's number counts its element's sites in the structure's order.", "We haven't compared a gradient at Ac with measurement, so the known error doesn't cover it.", "Our tests had no ²H.", "The values leave out spin–orbit coupling.", "The remaining notes are on the crystal's structure and ground state.", "The gap in r²SCAN is typically 20 to 30% too narrow, by our tests."], "values": {"sites": {"Na": {"Vzz_1e21_V_per_m2": 1.61, "asymmetry": 0.0, "Vzz_axis": "along c", "isotope": "23Na", "quadrupole_coupling_size_MHz": 4.05, "highest_NQR_line_MHz": 2.03}, "Ac": {"Vzz_1e21_V_per_m2": 14.3, "asymmetry": 0.0}, "Ru": {"Vzz_1e21_V_per_m2": -1.95, "asymmetry": 0.0, "isotope": "101Ru", "quadrupole_coupling_size_MHz": 21.7, "highest_NQR_line_MHz": 6.5}, "H1": {"Vzz_1e21_V_per_m2": 1.03, "asymmetry": 0.02, "isotope": "2H", "quadrupole_coupling_size_MHz": 0.071, "highest_NQR_line_MHz": 0.054}, "H2": {"Vzz_1e21_V_per_m2": 0.87, "asymmetry": 0.53, "isotope": "2H", "quadrupole_coupling_size_MHz": 0.06, "highest_NQR_line_MHz": 0.053}}}, "structure": {"cell": {"a": 5.049, "c": 4.564}, "sites": [["Na", "1a", 0, 0, 0], ["Ac", "1b", "1/3", "2/3", 0.4866], ["Ru", "1c", "2/3", "1/3", 0.1815], ["H", "3d", 0.5028, 0.4972, 0.9699], ["H", "3d", 0.8252, 0.1748, 0.3979]], "relaxed_in": "r²SCAN", "starting_structure": "a calculated one from the Alexandria database"}, "ground_state": {"method": "r²SCAN", "program": "dft", "energy_above_hull_meV_per_atom": 0, "magnetic_order": "none"}, "run_times": {"this_property": ["r²SCAN single point with electric field gradients (9 atoms, 486 k-points): 24 s on 4 vCPUs (Intel Xeon)."]}}